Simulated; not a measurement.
{"formula": "CaCu2F8", "space_group": "I422", "property": "refractive index and optical absorption", "method": {"name": "r²SCAN by independent particles, moved to HSE06's gap, without excitons, local fields, phonons or spin–orbit coupling", "program": "dft"}, "notes": ["The onsets share the error of HSE06's gap. In our one test on a compound with trivalent Cu, Ag or Au, the mixed-valent AgO, HSE06's gap was a few tenths of an eV narrower than the measured one, though it often overstates other metals' gaps between d levels.", "Coordinates of k are in the reciprocal axes of the conventional cell.", "The remaining notes are on the crystal's structure and ground state.", "In our tests on oxides and fluorides of Cu or Ag that is beyond divalent, the gap in r²SCAN was typically 45 to 65% narrower than HSE06's, which may itself be too wide."], "caution": "Some of these results are doubtful; see the notes after them.", "structure": {"cell": {"a": 5.328, "c": 10.213}, "sites": [["Ca", "2a", 0, 0, 0], ["Cu", "4d", 0, 0.5, 0.25], ["F", "16k", 0.1607, 0.327, 0.8698]], "relaxed_in": "r²SCAN", "starting_structure": "a calculated one from the Open Quantum Materials Database"}, "values": {"refractive_index_at_long_wavelengths": 1.63, "electronic_permittivity": 2.66, "refractive_index_at_589_nm": 1.67, "refractive_index_at_589_nm_by_polarisation": {"across c": 1.62, "along c": 1.77}, "birefringence_at_long_wavelengths": 0.133, "birefringence_at_589_nm": 0.148, "abbe_number": 22, "onset_of_direct_absorption_at_1_per_μm_eV": 4.06, "onset_above_band_gap_eV": 0.21, "onset_of_direct_absorption_at_10_per_μm_eV": 4.18, "direct_absorption_at_589_nm_per_μm": 0, "efficiency_of_an_ideal_solar_cell_0.5_μm_thick_by_direct_absorption_percent": 0.0}, "ground_state": {"method": "r²SCAN", "program": "dft", "energy_above_hull_meV_per_atom": 75, "magnetic_order": "none"}, "notes_on_the_results": {"notes": ["The shift to HSE06's gap, of 2.10 eV, is probably set by d or f levels. It would then be false for the other transitions, and this spectrum far from the real one.", "Every transition is moved up by 2.10 eV, which makes the least direct gap 4.00 eV, as in HSE06. The band gap in HSE06 is 3.85 eV, and without phonons nothing is absorbed between the two.", "The transition across r²SCAN's least direct gap, at the zone-boundary point k = (0.5, 0.5, 0), is forbidden or nearly so: its Kane energy 2|p|²/m is under 0.01 eV. The first transition at that point whose mean Kane energy is 1 eV or more lies 2.66 eV higher.", "The polarisations' onsets lie close together: their spread, from where one reaches 1 per μm to where all do, is 0.04 eV.", "Up to 11 eV, the mean ε₂, smoothed by 0.1 eV, has peaks of 1.4 at 4.3 eV, 2.6 at 5.4 eV, 5.3 at 6.5 eV and 5.4 at 7.1 eV.", "The shift exceeds the gap that it corrects, so the strength of the absorption near the edge is uncertain.", "If this gap lies between the filled and the empty d levels of Cu, HSE06 may overstate it, since in pyrite it sets such levels over 1 eV farther apart than GW does (Zhang and Jiang, 2021, Front. Chem. 9, 747972). The onsets would then be too high, and the index too low.", "In hindsight, the test on AgO probably shows no error of HSE06's.", "The remaining notes are on the crystal's structure and ground state.", "The crystal's relaxation began in space group P1 with 11 atoms in the primitive cell, and ended within 0.03 Å of the higher symmetry of space group I422."], "on_the_method": {"known_error": "In our test on pyrite, in which so large a shift was set by d levels, this method put the edge of absorption over 1 eV too high."}}, "run_times": {"this_property": ["HSE06 single point with band energies (11 atoms, 75 k-points, bands at 5 k-points): 31 s on 16 vCPUs (AMD EPYC).", "r²SCAN single point with independent-particle optics, 2 runs (11 atoms, 128 k-points): 25 s (1 k-point for the optics, 21 empty bands) and 14 min (38 empty bands, k·p interpolation between the k-points) on 4 vCPUs (AMD EPYC).", "Together these used 65 vCPU-minutes."]}}